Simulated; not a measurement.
{"formula": "Sn2P2S6", "space_group": "Pc", "property": "relaxed structure and ground state", "method": {"name": "LAK", "program": "VASP 6.6.1", "in_general": "The crystal is relaxed with density functional theory in VASP, a plane-wave PAW code, using LAK, a meta-GGA functional, with spin. DFT starts from a learned potential's guess (PET-MAD or PET-OMat) where that lies near the starting structure, and from the starting structure too where the guess goes far. A few collinear magnetic orders are tried wherever a moment survives, and the relaxation keeps the starting symmetry unless such an order lowers it. All this is at 0 K, for perfectly ordered crystals, without zero-point energy, spin–orbit coupling, a Hubbard U or long-range dispersion forces. VASP gives the energies, forces and stresses, and our own optimiser moves the atoms and the cell, with the stress corrected for the finite cutoff."}, "notes": ["Its formula, as written here, counts as 2 formula units."], "caution": "Some of these results are doubtful; see the notes after them.", "values": {"volume_Å3_per_atom": 25.69, "density_g_per_cm3": 3.18, "formation_energy_eV_per_atom": -0.442, "band_gap_eV": 2.66, "least_direct_gap_eV": 2.75, "magnetic_order": "none"}, "structure": {"cell": {"a": 6.701, "b": 7.659, "c": 12.052, "beta": 123.81}, "sites": [["Sn", "2a", 0, 0.107, 0], ["Sn", "2a", 0.4768, 0.357, 0.5276], ["P", "2a", 0.101, 0.3585, 0.6487], ["P", "2a", 0.3402, 0.1368, 0.7749], ["S", "2a", 0.1113, 0.0551, 0.2503], ["S", "2a", 0.3341, 0.4587, 0.1629], ["S", "2a", 0.5053, 0.0648, 0.6818], ["S", "2a", 0.5623, 0.2166, 0.9646], ["S", "2a", 0.886, 0.2529, 0.4642], ["S", "2a", 0.9251, 0.4495, 0.7295]], "relaxed_in": "LAK", "starting_structure": "a measured one from the Crystallography Open Database", "before_relaxation": {"space_group": "Pc", "cell": {"a": 6.513, "b": 7.488, "c": 11.31, "beta": 124}, "sites": [["Sn", "2a", 0, 0.1144, 0], ["Sn", "2a", 0.4363, 0.3755, 0.5009], ["P", "2a", 0.0682, 0.3608, 0.6566], ["P", "2a", 0.322, 0.1447, 0.7904], ["S", "2a", 0.0979, 0.052, 0.278], ["S", "2a", 0.2975, 0.4483, 0.1672], ["S", "2a", 0.4813, 0.0633, 0.6877], ["S", "2a", 0.5606, 0.2437, 0.9879], ["S", "2a", 0.8361, 0.2511, 0.4628], ["S", "2a", 0.8992, 0.4462, 0.7518]]}}, "measured": ["Measured at an unlisted temperature: a = 6.513 Å, b = 7.488 Å, c = 11.310 Å and β = 124.00° (Zeitschrift für Naturforschung B 29, 312, 1974; COD 7222638). The relaxed volume is 12.4% larger. In the measured cell, the relaxed fractional coordinates put the farthest atom 0.37 Å from its measured place."], "notes_on_the_results": {"notes": ["Relaxed Sn₂P₂S₆ (its formula unit is taken as SnPS₃): space group Pc, 20 atoms in the primitive cell, 25.69 Å³ per atom, 3.18 g/cm³", "Neighbours: Sn1 has 4 S at 2.70 to 3.12 Å [SnS₄, all to one side, with angles of 69 to 149°; 2 more S at 3.35 to 3.41 Å]. Sn2 has 4 S (2 at 2.70, 1 at 2.85 and 1 at 3.33 Å) [SnS₄, all to one side, with angles of 68 to 151°; 1 more S at 3.47 Å]. P1 and P2 have 3 S at 2.01 to 2.04 Å and 1 P at 2.25 Å. S1, S2, S4 and S6 have 1 P at 2.01 to 2.03 Å and 1 Sn at 2.70 to 2.85 Å (P–S–Sn 89 to 97°). S3 has 1 P at 2.04 Å and 2 Sn at 2.85 and 3.12 Å. S5 has 1 P at 2.03 Å and 2 Sn at 2.83 and 3.33 Å. The shortest Sn–P distance is 3.35 Å.", "The strongest bonds, judged by their lengths, form layers, and the shortest contact between those is Sn–S at 3.35 Å.", "DFT ends in this structure both from the starting structure and from a learned potential's guess.", "Formation energy: −0.442 eV per atom, from grey Sn (space group Fd-3m), black P (space group Cmce; measured enthalpies usually start from red P or else from white P, which lies higher) and orthorhombic S₈ (space group Fddd).", "Magnetism: no moments survive from a start with parallel spins.", "Band gap (LAK): 2.66 eV, indirect, from a point near k = (0, 0.27, 0) to a point near k = (0.5, 0.18, −1). The least direct gap is 2.75 eV, at the zone-boundary point k = (0.5, 0, −1). Here k is in the reciprocal axes of the conventional cell.", "With the PAW file Sn_sv_GW, LAK's forces can be rough on this run's grid, so the atoms' positions and the cell may be slightly off, and with them the gap and its edges' k-points."], "on_the_method": {"caveats": ["With the PAW file Sn_sv_GW, LAK's forces can be rough on this run's grid, so the atoms' positions and the cell may be slightly off, and with them the gap and its edges' k-points."]}}, "run_times": {"this_calculation": ["VASP, LAK single point, 2 runs (20 atoms, 12 k-points, spin-polarised, light settings): 6.3 to 6.5 min each on 4 vCPUs (AMD EPYC).", "The learned potential PET-OMat, finite-difference Hessian to precondition DFT's relaxation, 4 runs (20 atoms): 13 to 23 s each on 4 vCPUs, summing to 72 s.", "VASP, LAK relaxation, 3 runs (20 atoms): from 24 min (8 k-points, 19 steps) to 48 min (54 k-points, 16 steps) on 16 vCPUs, summing to 1.8 h.", "VASP, LAK relaxation, unconverged (20 atoms, 8 k-points, 26 steps): 39 min on 16 vCPUs (AMD EPYC).", "VASP, LAK single point with band energies (20 atoms, 24 k-points, bands at 89 k-points): 15 min on 16 vCPUs (AMD EPYC).", "Together these used 45 vCPU-hours."]}}